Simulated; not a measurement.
{"formula": "SrCa2SnO", "space_group": "P4/mmm", "property": "Mössbauer parameters", "of": {"nucleus": "119Sn"}, "method": {"name": "r²SCAN", "program": "dft", "known_error": "In our tests its isomer shifts missed 27 measured ones by 0.12 mm/s on average, and its splittings were typically a quarter off, and too large for tin(II)."}, "notes": ["The parameters are for atoms at rest. Velocities are for the γ ray of 23.87 keV. The splitting has the sign of eQVzz, for the excited level's tabulated quadrupole moment Q of −132 mb (Stone, IAEA, INDC(NDS)-0833, 2021).", "The isomer shift is against CaSnO₃ or SnO₂, from the density at the nucleus by a straight line that is fitted to the measured shifts of 27 sites. How well it ranks similar crystals hasn't been tested.", "Spin–orbit coupling is left out, which can move the gradients at and beside Sn. In our tests it moved some heavy elements' by next to nothing, and Bi's in Bi₂Se₃ by over half."], "caution": "The crystal's structure or ground state is in some doubt; see the notes after the results.", "values": {"sites": {"Sn": {"isomer_shift_mm_per_s": 1.69, "quadrupole_splitting_mm_per_s": -0.51, "Vzz_1e21_V_per_m2": 6.12, "asymmetry": 0, "Vzz_axis": "along c"}}}, "structure": {"cell": {"a": 4.885, "c": 5.039}, "sites": [["Sr", "1a", 0, 0, 0], ["Ca", "2e", 0, 0.5, 0.5], ["Sn", "1c", 0.5, 0.5, 0], ["O", "1b", 0, 0, 0.5]], "relaxed_in": "r²SCAN", "starting_structure": "a calculated one, made by putting other elements into a structure from the Materials Project or the Crystallography Open Database and relaxing it with the learned potential PET-OMat"}, "ground_state": {"method": "r²SCAN", "program": "dft", "energy_above_hull_meV_per_atom": 29, "magnetic_order": "none"}, "notes_on_the_results": {"notes": ["By Löwdin's projections, Sn's valence shell holds 1.33 s and 3.51 p electrons, of which the p orbital along the axis of Vzz holds 1.16 electrons, and the two across it 1.17 each on average. These counts move charge from anions to cations, so they compare only between sites with like neighbours, and to about 0.03 electron. In our tests an imbalance of under 0.2 electron followed the gradient poorly. In a few test crystals an s electron was worth about +3.6 mm/s of shift, and a p electron −0.4.", "The remaining notes are on the crystal's structure and ground state.", "The ground state's bands, in r²SCAN, touch or overlap only slightly, and that functional can close a real gap."]}, "run_times": {"this_property": ["r²SCAN single point with electric field gradients, 2 runs (5 atoms): 12 s (1,458 k-points) and 25 s (3,168 k-points) on 4 vCPUs (AMD EPYC).", "r²SCAN single point (5 atoms, 686 k-points): 11 s on 4 vCPUs (AMD EPYC).", "Together these used 3.2 vCPU-minutes."]}}